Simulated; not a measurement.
{"formula": "PrMoO4Br", "space_group": "P-1", "property": "elastic stiffness", "method": {"name": "r²SCAN, from the stresses under strains of about 1% with the atoms relaxed, at 0 K", "program": "our DFT code", "known_error": "In our tests of r²SCAN on semiconductors and insulators without moments, the bulk modulus was typically 6% from the measured one (167 crystals), and the shear modulus 4%, mostly too high (57)."}, "notes": ["The constants are the independent ones, in Voigt's notation, with x along a and y in the plane of a and b.", "The first three moduli are a polycrystal's, as Hill's means of Reuss's and Voigt's bounds, and they give the sound speeds and the Debye temperature. The hydrostatic bulk modulus is a single crystal's, in the limit of zero pressure. The minimum conductivity is Cahill's estimate of what vibrations alone would carry in the same solid fully disordered, at high temperature, and isn't the crystal's.", "An elastically stable crystal can still have unstable vibrations.", "With 4f held in the core, any softening from those electrons' order or their response to a strain is left out. In our tests on 19 such crystals of trivalent lanthanides, eight of them elements, the bulk modulus was typically 4% from the measured one.", "The remaining notes are on the crystal's structure and ground state.", "The crystal lies 9 meV per atom above another structure of this formula, one built by analogy with a form of LaMoO₄Br, in space group Pc.", "A real form can lie above another if it is made at high pressure or temperature. DFT can also misrank two forms, as r²SCAN puts rutile above anatase, and hcp Co above bcc.", "Pr is calculated as trivalent, with its 4f electrons held in the core, so their moment and levels are left out. Its PAW file is pslibrary's, regenerated with an added f projector that was set by agreement with VASP.", "Pr's filled 4f level can really lie above the anions' bands, and narrow the gap greatly.", "The gap in r²SCAN is usually too narrow, unless a real 4f level lies inside it."], "caution": "Some of these results are doubtful; see the notes after them.", "values": {"bulk_modulus_GPa": 52.2, "shear_modulus_GPa": 19.8, "young_modulus_GPa": 52.7, "poisson_ratio": 0.33, "elastically_stable": true, "elastic_constants_GPa": {"C11": 110, "C12": 27.4, "C13": 41.6, "C22": 127, "C23": 20.6, "C33": 103, "C44": 7.8, "C55": 25.1, "C66": 10.2, "C14": 4.7, "C15": 4.1, "C16": -7.7, "C24": 5.8, "C25": -1.3, "C26": -4.5, "C34": 9.6, "C35": 3.6, "C36": -7.1, "C45": -0.8, "C46": 0.0, "C56": 1.3}, "density_g_per_cm3": 4.66, "hydrostatic_bulk_modulus_GPa": 46.7, "bulk_modulus_bounds_GPa": [46.7, 57.7], "shear_modulus_bounds_GPa": [14.3, 25.3], "universal_anisotropy_index": 4.1, "bulk_over_shear_modulus": 2.64, "young_moduli_along_x_y_z_GPa": [87.6, 116, 76.4], "linear_compressibilities_along_x_y_z_per_TPa": [6.07, 6.49, 8.87], "longitudinal_sound_speed_km_per_s": 4.11, "transverse_sound_speed_km_per_s": 2.06, "mean_sound_speed_km_per_s": 2.31, "debye_temperature_K": 256, "minimum_lattice_thermal_conductivity_W_per_m_K": 0.63}, "structure": {"cell": {"a": 7.013, "b": 7.493, "c": 11.352, "alpha": 106.46, "beta": 106.72, "gamma": 92.34}, "sites": [["Pr", "2i", 0.1039, 0.3581, 0.2318], ["Pr", "2i", 0.1443, 0.1261, 0.7309], ["Mo", "2i", 0.2334, 0.82, 0.1341], ["Mo", "2i", 0.2742, 0.59, 0.6313], ["O", "2i", 0.1079, 0.0199, 0.1784], ["O", "2i", 0.1246, 0.6645, 0.1991], ["O", "2i", 0.1641, 0.7924, 0.6962], ["O", "2i", 0.1764, 0.7336, 0.9663], ["O", "2i", 0.1825, 0.5104, 0.4622], ["O", "2i", 0.1888, 0.4313, 0.7019], ["O", "2i", 0.4647, 0.3684, 0.3218], ["O", "2i", 0.4932, 0.8699, 0.2065], ["Br", "2i", 0.2451, 0.0373, 0.4818], ["Br", "2i", 0.3068, 0.2899, 0.0197]], "relaxed_in": "r²SCAN", "starting_structure": "a calculated one from the Materials Project"}, "ground_state": {"method": "r²SCAN", "program": "our DFT code", "energy_above_hull_meV_per_atom": 9, "magnetic_order_without_4f_moments": "none"}, "notes_on_the_results": {"notes": ["The crystal is so anisotropic that its polycrystal's shear modulus, and what follows from that, is only a rough guide."]}, "run_times": {"this_property": ["Our DFT code, r²SCAN relaxation in a fixed cell for the elastic constants, 13 runs (28 atoms, 48 k-points): from 24 s (3 steps) to 65 s (6 steps) on 16 vCPUs, summing to 11 min."]}}